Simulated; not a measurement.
{"property": "core-level binding energies and their shifts (XPS)", "surface": "bare MgO(100)", "species": "AcOH (acetic acid), after a reaction on the surface. It is split into C2H3O2 (bonded to the surface's Mg) and H (bonded to the surface's O). Within the adsorbate 1 O–H bond opened.", "structure_from": "r²SCAN+rVV10 in our DFT code relaxed it, after a search with a learned potential. That search was for the whole adsorbate and met this product on the way, so other products may lie lower, and the barrier to it wasn't calculated. In that functional it lies at -1.63 eV from the clean slab and the free adsorbate.", "series": ["Core levels of the products of the adsorption of AcOH on bare oxides, changing the oxide"], "slab": "The slab was cut from the bulk crystal, with 3 planes, of which the lowest is held. Its back is bare and relaxed. Here its cell has 48 Mg, 50 O, 2 C and 4 H in all, on 1.41 nm², which makes 0.71 of the added species per nm².", "definition": "A binding energy is the energy that takes one electron out of that atom's core shell, with the other electrons relaxed and the nuclei held, as in the main line of an X-ray photoelectron spectrum (XPS). It counts from the clean face's vacuum level, with the substrate's own lines held where they are on the clean face, as spectra are aligned in practice. A measured spectrum counts from the sample's Fermi level, and so lies several eV lower, so it's the distances between the lines here, the substrate's included, that compare with one. A shift is this line less the other, so that a positive one is a higher binding energy. Its initial-state part is the change in the depth of the shell's Kohn–Sham level without a hole, and its final-state part is the rest, which is negative where the hole is better screened. Satellites, multiplets and vibrations are left out.", "method": "Plane-wave PAW DFT in VASP 6.6.1, in r²SCAN, HSE06 and PBEsol, all on that one structure, with a cutoff of 450 eV, real-space projectors, Gaussian smearing of 0.05 eV, the Γ point, and the Coulomb kernel cut off across the vacuum. The PAW files are Mg_GW, O, C and H. Each energy is the difference of two self-consistent total energies, with and without the hole (ΔSCF). The hole is spherical and has no spin, and the rest of the core is frozen. The runs have no spin. The electron leaves the slab. Our own classical correction turns the thin slab, with a hole in every cell, into a thick solid with one hole. It treats the hole as a charge in a layered dielectric (after Komsa and Pasquarello, Phys. Rev. Lett. 110, 095505, 2013), whose permittivity is the slab's own answer to a field in r²SCAN. With a hole the bands' fillings are held, with few or no empty bands, so VASP's warnings of too few bands and of their order are expected. The energy is minimised until a step gains under 3 meV, or for at most 16 steps (twice, if those still gain over 30), in PBEsol from the ground state's orbitals, and then in each other functional from the last one's. That aims at the state which grows out of the ground state, though where the hole pulls an empty level down, electrons can drift into it. Charges are Bader's, from critic2, and count the hole's own. They're only a rough guide to a shift, since a hole makes its atom's basin swell, and the border between two atoms of one element moves easily. So a species' gain of Bader electrons overstates what the hole draws from the slab, most of all where its atom is bonded to the surface. A bond here is a distance within about 0.4 Å of the sum of two covalent radii.", "scale": "The calculation gives only differences, so each functional is made to match one measured line of each element, which no shift depends on: O 1s at 539.9 eV in H2O gas (as given by Ozaki et al., 2016); C 1s at 290.84 eV in CH4 gas (as given by Wang and Chong, 2025); Mg 2p3/2 at 49.5 eV from the Fermi level in magnesium (as given by the X-Ray Data Booklet), with HSE06 made to match r²SCAN on MgCp2 gas instead. ", "known_errors": "Our lab check was on OH, water and small molecules on oxides, half of them on TiO₂. r²SCAN missed 14 measured shifts between two lines of one element in one sample by 0.30 eV on average, or 11% of their mean size (HSE06 by 0.31 eV and PBEsol by 0.29 eV), and by 1.1 at most, and had the right sign in 14 of the 14 of 0.2 eV or more. It missed 4 distances between lines of unlike elements by 0.34 eV on average, or 0.16% (HSE06 by 0.26 eV and PBEsol by 0.53 eV), and by 0.5 at most. That met our own marks. The scale of Mg is set in a metallic crystal, and carries over to other materials less well. On such scales r²SCAN's binding energies of gases were off from measurements by -0.1 to +0.1 eV for Sn, -1.2 to -0.3 eV for Ti, -1.1 to -0.3 eV for Cr, +0.3 to +0.4 eV for Fe and +0.2 to +0.9 eV for Co (at most 0.3%), and no other element was tested. A distance between such a line and another element's has that error too, and shifts between like compounds should be surer. On the molecules by which we chose the PAW files, r²SCAN's shifts differed on average from those of all-electron PySCF, whose whole core relaxes, by 0.03 eV for O (2%; 8 molecules; 0.05 eV in the final-state part alone), 0.05 eV for C (1%; 10 molecules; 0.03 eV in the final-state part alone) and 0.29 eV for Mg (12%; 4 molecules; 0.07 eV in the final-state part alone). In tests on a few insulators and semiconductors, a line moved by 0.03 eV on average and 0.16 at most with the holes twice as far apart, at the same coverage (21 holes, in PBEsol); by 0.03 eV on average and 0.10 at most with a thicker slab (9 holes, in PBEsol); by 0.01 eV on average and 0.08 at most with a finer k-mesh (15 holes, in PBEsol); by 0.03 eV on average and 0.13 at most with a cutoff of 600 eV and exact projectors (9 holes, in r²SCAN). Between our thin slabs of one compound, the distance of the substrate's own lines from each other varies by up to about 0.4 eV (0.7 in SrTiO₃). No shift of a surface species from a free molecule was checked against measurements, and such a one also has the error of the face's vacuum level. The lines are for this coverage, and include the field of the species in the other cells. In three PBEsol tests outside metals, a quarter of the coverage moved a line by 0.14 to 0.37 eV, or 14 to 27% of the species' change to the vacuum level. A line also depends on its structure: bonds 0.02 Å shorter moved one molecule's Hf 4f by 0.22 eV.", "substrate": {"about": "Its own lines are of a hole on one atom near the clean slab's middle, which is only 2 Å under its outermost atoms, moved by their initial-state shifts to the mean of that element's atoms there.", "binding_energy_eV": {"Mg 2p3/2": {"r²SCAN": 53.14, "HSE06": 53.14, "PBEsol": 53.01}, "O 1s": {"r²SCAN": 533.87, "HSE06": 533.69, "PBEsol": 534.04}}, "electronic_permittivity_in_the_slab's_middle_in_r²SCAN": 3.1, "change_of_the_vacuum_level_from_the_clean_face's_in_r²SCAN_eV": 0.17}, "lines": [{"line": "O 1s", "atom": "O1", "which_is": "O in C2H3O2, bonded to C, and to Mg of the surface", "atoms_like_it_with_itself": 2, "bond_lengths_ang": {"C": [1.26], "surface Mg": [2.07]}, "hydrogen_bonds": ["accepted from O, 2.24 Å from the H"], "height_over_the_clean_face's_outermost_heavy_atom_ang": 2.2, "binding_energy_eV": {"r²SCAN": 536.05, "HSE06": 535.97, "PBEsol": 536.14}, "shifts": [{"from": "the substrate's own line", "eV": {"r²SCAN": 2.18, "HSE06": 2.27, "PBEsol": 2.1}, "initial-state_part_in_r²SCAN_eV": 1.43, "final-state_part_in_r²SCAN_eV": 0.75}, {"from": "free AcOH's O bonded to C", "eV": {"r²SCAN": -2.14, "HSE06": -2.23, "PBEsol": -2.12}, "initial-state_part_in_r²SCAN_eV": -0.82, "final-state_part_in_r²SCAN_eV": -1.32}], "in_r²SCAN": {"bader_charge_without_and_with_the_hole_e": [-1.31, -0.74], "species'_gain_of_bader_electrons_with_the_hole": 0.11, "range_of_the_like_atoms'_initial-state_shifts_from_this_one_eV": [0.0, 0.08], "correction_for_the_hole's_images_already_included_eV": 2.23}}, {"line": "C 1s", "atom": "C2", "which_is": "C in C2H3O2, bonded to 2 O and C", "atoms_like_it_with_itself": 1, "bond_lengths_ang": {"O": [1.26, 1.27], "C": [1.51]}, "height_over_the_clean_face's_outermost_heavy_atom_ang": 2.7, "doubt": "Its energy was slow to settle, probably as electrons drifted into a level that the hole pulls down. So every functional's value may include some or all of that transfer, and a measured line may be split, or lie higher. ", "binding_energy_eV": {"r²SCAN": 292.84, "HSE06": 293.11, "PBEsol": 292.76}, "shifts": [{"from": "free AcOH's C bonded to 2 O and C", "eV": {"r²SCAN": -2.41, "HSE06": -2.36, "PBEsol": -2.4}, "initial-state_part_in_r²SCAN_eV": -0.87, "final-state_part_in_r²SCAN_eV": -1.54}], "in_r²SCAN": {"bader_charge_without_and_with_the_hole_e": [1.67, 0.45], "species'_gain_of_bader_electrons_with_the_hole": 0.23, "correction_for_the_hole's_images_already_included_eV": 2.22}}, {"line": "C 1s", "atom": "C3", "which_is": "C in C2H3O2, bonded to 3 H and C", "atoms_like_it_with_itself": 1, "bond_lengths_ang": {"H": [1.09, 1.09, 1.09], "C": [1.51]}, "height_over_the_clean_face's_outermost_heavy_atom_ang": 4.0, "binding_energy_eV": {"r²SCAN": 289.85, "HSE06": 289.87, "PBEsol": 289.84}, "shifts": [{"from": "free AcOH's C bonded to 3 H and C", "eV": {"r²SCAN": -1.73, "HSE06": -1.74, "PBEsol": -1.72}, "initial-state_part_in_r²SCAN_eV": -0.82, "final-state_part_in_r²SCAN_eV": -0.91}], "in_r²SCAN": {"bader_charge_without_and_with_the_hole_e": [-0.05, -1.1], "species'_gain_of_bader_electrons_with_the_hole": 0.08, "correction_for_the_hole's_images_already_included_eV": 2.46}}, {"line": "Mg 2p3/2", "atom": "Mg4", "which_is": "surface Mg bonded to 5 O, and to O of the species", "atoms_like_it_with_itself": 2, "bond_lengths_ang": {"O": [2.03, 2.12, 2.14, 2.23, 2.3], "species O": [2.07]}, "height_over_the_clean_face's_outermost_heavy_atom_ang": 0.1, "binding_energy_eV": {"r²SCAN": 53.78, "HSE06": 53.84, "PBEsol": 53.65}, "shifts": [{"from": "the substrate's own line", "eV": {"r²SCAN": 0.64, "HSE06": 0.69, "PBEsol": 0.64}, "initial-state_part_in_r²SCAN_eV": 0.38, "final-state_part_in_r²SCAN_eV": 0.26}], "in_r²SCAN": {"bader_charge_without_and_with_the_hole_e": [1.69, 2.29], "range_of_the_like_atoms'_initial-state_shifts_from_this_one_eV": [0.0, 0.11], "correction_for_the_hole's_images_already_included_eV": 1.95}}, {"line": "O 1s", "atom": "O5", "which_is": "surface O bonded to H and 5 Mg", "atoms_like_it_with_itself": 1, "bond_lengths_ang": {"H": [0.98], "Mg": [2.09, 2.13, 2.23, 2.3, 2.35]}, "hydrogen_bonds": ["donated to O, 2.24 Å from the H", "donated to O, 1.78 Å from the H"], "height_over_the_clean_face's_outermost_heavy_atom_ang": 0.1, "binding_energy_eV": {"r²SCAN": 536.23, "HSE06": 536.09, "PBEsol": 536.23}, "shifts": [{"from": "the substrate's own line", "eV": {"r²SCAN": 2.36, "HSE06": 2.39, "PBEsol": 2.19}, "initial-state_part_in_r²SCAN_eV": 1.83, "final-state_part_in_r²SCAN_eV": 0.53}], "in_r²SCAN": {"bader_charge_without_and_with_the_hole_e": [-1.58, -0.95], "correction_for_the_hole's_images_already_included_eV": 1.97}}], "agreement_of_the_functionals": {"shifts_whose_sign_they_agree_on": 6, "shifts_whose_sign_they_disagree_on": 0, "their_mean_span": "0.10 eV, or 5% of the shifts' mean size"}, "clean_face's_top_atoms'_binding_energies_in_r²SCAN_eV": ["O bonded to 5 Mg, 0.0 Å deep: 533.71", "Mg bonded to 5 O, 0.0 Å deep: 53.87"], "structure": {"about": "In Å, with z along the outward normal. The atoms with lines are numbered, and the rest of the species and the slab's nearest atoms follow.", "cell_ang": [[11.866, 0.0, 0.0], [0.0, 11.866, 0.0], [0.0, 0.0, 19.0]], "atoms": ["O1 0.00 0.00 0.00", "C2 -0.12 -1.14 0.51", "C3 -0.75 -1.27 1.87", "Mg4 -0.05 0.37 -2.03", "O5 1.65 -1.18 -2.09", "O 0.26 -2.22 -0.07", "H -1.80 -1.56 1.72", "H -0.72 -0.33 2.41", "H -0.28 -2.07 2.44", "H 1.35 -1.35 -1.17", "O -1.48 1.80 -2.19", "Mg 3.07 0.36 -2.21", "Mg -0.07 -2.77 -2.06", "O 1.54 1.78 -2.18", "Mg 3.08 -2.75 -2.23", "O -1.48 -1.21 -2.21", "Mg 1.50 -1.20 -4.32", "O 0.05 0.28 -4.26", "O 4.49 -1.20 -2.17", "Mg 0.03 3.26 -2.21", "Mg -2.94 0.28 -2.22", "O 3.00 0.27 -4.27", "O 3.00 -2.67 -4.28", "Mg -1.45 1.76 -4.28", "O 1.53 -4.16 -2.18", "Mg 1.51 1.76 -4.27", "Mg -1.44 -1.20 -4.26", "O 0.05 -2.68 -4.26", "O -1.48 -4.20 -2.18", "Mg 4.49 -1.20 -4.29"]}, "run_times": ["the ground state of a slab in VASP, in PBEsol and then r²SCAN and then HSE06, with its answer to a field (104 atoms): 592 s on 16 vCPUs (Intel Xeon).", "a core hole of a slab in VASP, in PBEsol and then r²SCAN and then HSE06, 5 runs (104 atoms): 239 to 512 s each on 16 vCPUs (AMD EPYC, Intel Xeon)."]}